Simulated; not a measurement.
{"formula": "AgZnGaTe3", "space_group": "Cm", "property": "point defect", "of": {"defect": "interstitial H"}, "method": {"name": "HSE06 supercell at one k-point, with the atoms held where r²SCAN+rVV10 left them after a search in PBEsol, and corrected for its size", "program": "VASP 6.6.1, with our DFT code for the band gap and the permittivities, and pydefect 0.10.1 for the correction", "known_error": "Hydrogen's levels were 0.09 eV from measured ones on average in eight semiconductors."}, "notes": ["Charges from +1 to −1 were calculated, in a supercell of 48 atoms whose images lie 10.7 Å apart. There, at one mean-value k-point, away from Γ, VASP relaxed twelve defect structures with PBEsol, and then, with r²SCAN+rVV10, the best at each charge that the defect held. A relaxation stops, often at its first step in the second functional, once it is predicted to gain under 4 meV more in the first or 8 meV in the second, and that gain is counted. One that runs out of steps may have up to 50 meV left. The size correction (after Kumagai and Oba) uses a static permittivity of 10.5 to 11.2 by axis, from our DFT code's perturbation theory with r²SCAN. That functional gives this crystal a direct gap of only 0.53 eV, so the permittivity is a rough one, from a coarse k-mesh that avoids the points of high symmetry.", "Only its likeliest places were calculated, so a lower one may have been missed. Only the nearest neighbours are listed, so longer bonds may be left out.", "The remaining notes are on the crystal's structure and ground state.", "r²SCAN+rVV10 puts Cu's and Ag's filled d levels too high, so such a compound's gap is typically 0.6 to 1.1 eV too narrow, and can close.", "With spin–orbit coupling a gap in r²SCAN+rVV10 is usually too narrow, so it needn't be nearer the real one than the gap without."], "values": {"host_band_gap_eV": 0.98, "stable_charges": [1, -1], "transition_levels": [{"charges": "+1/-1", "above_valence_band_eV": 0.62, "below_conduction_band_eV": 0.36}]}, "structure": {"cell": {"a": 14.475, "b": 4.325, "c": 6.264, "beta": 115.54}, "sites": [["Ag", "2a", 0, 0, 0], ["Zn", "2a", 0.3327, 0, 0.3272], ["Ga", "2a", 0.6645, 0, 0.6748], ["Te", "2a", 0.1719, 0, 0.4286], ["Te", "2a", 0.4971, 0, 0.7254], ["Te", "2a", 0.8269, 0, 0.0819]], "relaxed_in": "r²SCAN+rVV10", "starting_structure": "a calculated one, made by putting other elements into a structure from the Materials Project or the Crystallography Open Database and relaxing it with the learned potential PET-OMat"}, "ground_state": {"method": "r²SCAN+rVV10", "program": "our DFT code", "energy_above_hull_meV_per_atom": 17, "magnetic_order": "none"}, "notes_on_the_results": {"notes": ["VASP then ran HSE06 on three of the defect's structures and on the perfect cell, with the atoms held. Those are the states that were stable in r²SCAN or might become so, and the hybrid hasn't tested any other charge. The valence-band top is the perfect cell's highest level, moved by r²SCAN's step from its k-point to the true top, and the gap of 1.0 eV is HSE06's by our DFT code. These values leave out spin–orbit coupling, which narrows the ground state's gap by 0.11 eV.", "As the Fermi level rises through the gap, the defect's charge goes from +1 to −1. (+1/−1) lies 0.62 eV above the valence-band top and 0.36 eV below the conduction-band bottom. It takes more than one electron at once (negative U), and there the charge 0 lies 0.34 eV higher by a hydrogen-like estimate.", "Counting from the valence-band top, the study from r²SCAN+rVV10's energies, in the same gap, has (+1/−1) at 0.49 eV.", "At a charge of +1, it has 1 Te at 1.76 Å and 1 Ag at 1.96 Å. At a charge of −1, it has 2 Ga at 1.73 Å, and 2 Ga atoms have moved 0.7 Å towards it."]}, "run_times": {"this_property": ["Our DFT code, r²SCAN single point, 2 runs (6 atoms): 7 s (48 k-points) and 25 s (192 k-points) on 4 vCPUs (Intel Xeon).", "Our DFT code, r²SCAN single point with band energies, 3 runs (6 atoms, 135 k-points): from 12 s (bands at 4 k-points) to 43 s (bands at 204 k-points) on 4 vCPUs (Intel Xeon 6975P-C), summing to 71 s.", "Our DFT code, HSE06 single point with band energies (6 atoms, 100 k-points, bands at 3 k-points): 87 s on 16 vCPUs (AMD EPYC).", "Our DFT code, HSE06 single point (6 atoms, 100 k-points): 37 s on 16 vCPUs (AMD EPYC 9R45).", "Our DFT code, r²SCAN DFPT permittivity and Born charges with their ground state (6 atoms, 48 k-points): 2.8 min on 4 vCPUs (AMD EPYC 9R45).", "Our DFT code, r²SCAN DFPT Γ-point phonons with their ground state (6 atoms, 48 k-points): 9.1 min on 4 vCPUs (AMD EPYC 9R45).", "pydefect, finite-size charge corrections, 15 runs: 2 to 3 s each on 4 vCPUs (AMD EPYC), summing to 37 s.", "Its runs, timed or not, include those on the perfect crystal, and the semilocal search for the defect's structures."]}}